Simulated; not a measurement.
{"formula": "Cs4NaPu3O12", "space_group": "I4/m", "property": "electric field gradients and quadrupole couplings", "method": {"name": "r²SCAN+U (U = 1 eV on Pu)", "program": "dft", "known_error": "In our tests on 74 crystals, none a known magnet or with a U, 83 quadrupole couplings lay typically 10% from the measured ones, but small ones can be far off, and in four salts with nearly degenerate d orbitals Fe's Mössbauer splittings were mostly 1.6 to 3 times too large."}, "notes": ["The gradients are for atoms at rest. Vzz is the tensor's principal value of largest size. A coupling is the size of eQVzz/h, for the isotope's tabulated quadrupole moment Q (Stone, IAEA, INDC(NDS)-0833, 2021). A site's number counts its element's sites in the structure's order.", "Spin–orbit coupling is left out, which can move the gradients at and beside Pu. In our tests it moved some heavy elements' by next to nothing, and Bi's in Bi₂Se₃ by over half.", "The gradients are those of the magnetic state, whose order, uneven filling of the orbitals or slight distortion can give a site a gradient or an asymmetry that the structure's symmetry forbids. Where it makes a site's atoms differ, the largest is given. An NQR line leaves out the hyperfine field of that order, which would split it.", "The remaining notes are on the crystal's structure and ground state.", "With spin–orbit coupling a gap in r²SCAN+U is usually too narrow, so it needn't be nearer the real one than the gap without.", "r²SCAN+U can choose the wrong magnetic order, or give one to a crystal that really has none.", "With a U, an order of the f orbitals can distort a crystal far more than it really does."], "caution": "Some of these results are doubtful; see the notes after them.", "values": {"sites": {"Cs": {"Vzz_1e21_V_per_m2": 9.14, "asymmetry": 0.28, "isotope": "133Cs", "quadrupole_coupling_size_MHz": 0.758, "highest_NQR_line_MHz": 0.161}, "Na": {"Vzz_1e21_V_per_m2": -0.33, "asymmetry": 0.0, "Vzz_axis": "along c (towards a neighbouring O)", "isotope": "23Na", "quadrupole_coupling_size_MHz": 0.827, "highest_NQR_line_MHz": 0.414}, "Pu1": {"Vzz_1e21_V_per_m2": null}, "Pu2": {"Vzz_1e21_V_per_m2": null}, "O1": {"Vzz_1e21_V_per_m2": 4.55, "asymmetry": 0.0, "isotope": "17O", "quadrupole_coupling_size_MHz": 2.81, "highest_NQR_line_MHz": 0.844}, "O2": {"Vzz_1e21_V_per_m2": 6.17, "asymmetry": 0.0, "isotope": "17O", "quadrupole_coupling_size_MHz": 3.82, "highest_NQR_line_MHz": 1.14}, "O3": {"Vzz_1e21_V_per_m2": 5.15, "asymmetry": 0.15, "isotope": "17O", "quadrupole_coupling_size_MHz": 3.19, "highest_NQR_line_MHz": 0.953}, "O4": {"Vzz_1e21_V_per_m2": 5.76, "asymmetry": 0.0, "isotope": "17O", "quadrupole_coupling_size_MHz": 3.57, "highest_NQR_line_MHz": 1.07}}}, "structure": {"cell": {"a": 8.856, "c": 8.804}, "sites": [["Cs", "8f", 0.25, 0.25, 0.25], ["Na", "2a", 0, 0, 0], ["Pu", "2b", 0, 0, 0.5], ["Pu", "4c", 0, 0.5, 0], ["O", "4d", 0, 0.5, 0.25], ["O", "4e", 0, 0, 0.2884], ["O", "8h", 0.002, 0.2931, 0], ["O", "8h", 0.2607, 0.4997, 0]], "relaxed_in": "r²SCAN+U (U = 1 eV on Pu)", "starting_structure": "a calculated one from the Alexandria database"}, "ground_state": {"method": "r²SCAN+U", "program": "dft", "energy_above_hull_meV_per_atom": 8, "magnetic_order": "ferromagnetic"}, "notes_on_the_results": {"notes": ["In 10²¹ V/m², Vzz comes out as +88.6 (asymmetry 0.00) at Pu1 and +89.3 (asymmetry 0.34) at Pu2. That isn't given as a value, since the f shell may be partly filled, and this calculation can't be relied on for which of its orbitals are filled.", "The remaining notes are on the crystal's structure and ground state.", "The crystal's structure is within 0.1 Å of space group I4/mmm.", "The crystal's relaxation began in space group Im-3m with 20 atoms in the primitive cell, and didn't keep that symmetry.", "The ground state's moments on plutonium are the spins alone, without the orbital moments that spin–orbit coupling brings. The real moments on plutonium, and their order, may be quite different, or they may vanish.", "The electrons with a U may settle in several states, and this is the lowest that a search found in this cell."]}, "run_times": {"this_property": ["r²SCAN+U single point with electric field gradients (20 atoms, 216 k-points, spin-polarised): 41 s on 16 vCPUs (Intel Xeon)."]}}